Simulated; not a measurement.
{"formula": "Sb2AsTe", "space_group": "R-3m", "property": "relaxed structure and formation energy", "method": {"name": "r²SCAN+rVV10", "program": "dft", "known_error": "On compounds with a large volume per atom in our tests, it missed measured formation enthalpies by 0.06 eV per atom and volumes by 1.7% on average. Its competing phases and elements may have used any of our builds. Put on one zero, their energies agreed within 0.13 meV per atom in nine of ten, but about one magnetic run in fifty ended in another state."}, "notes": ["A learned potential took the relaxation's first steps, and DFT finished it. No distortion of lower symmetry was looked for, except any that an order of spins or orbitals brings, so the crystal may be unstable against one.", "The values with spin–orbit coupling rest on a further run, with no atom moved. All the others leave it out.", "The hull is built from a list of measured and predicted phases of these elements, in the same method. Most of those were relaxed by a learned potential and then loosely by DFT, which in a few left the potential's cell as it was.", "The states at the Fermi level are averaged over about 0.1 eV.", "The formation energy is relative to rhombohedral Sb, grey As and trigonal Te.", "Our list of phases has no other structure of this formula, so none was compared."], "structure": {"cell": {"a": 4.245, "c": 21.021}, "sites": [["Sb", "6c", 0, 0, 0.2587], ["As", "3a", 0, 0, 0], ["Te", "3b", 0, 0, 0.5]], "relaxed_in": "r²SCAN+rVV10", "before_relaxation": {"source": "a calculated one from the Alexandria database", "space_group": "R-3m", "cell": {"a": 4.383, "c": 20.399}, "sites": [["Sb", "6c", 0, 0, 0.2595], ["As", "3a", 0, 0, 0], ["Te", "3b", 0, 0, 0.5]]}}, "values": {"formation_energy_eV_per_atom": 0.046, "energy_above_hull_meV_per_atom": 106, "cohesive_energy_eV_per_atom": 2.74, "band_gap_eV": 0.0, "states_at_fermi_level_per_eV_per_atom": 0.63, "unenhanced_sommerfeld_coefficient_mJ_per_K2_per_mol_of_atoms": 1.48, "density_g_per_cm3": 6.77, "volume_Å3_per_atom": 27.34, "magnetic_order": "none", "formation_energy_with_spin_orbit_eV_per_atom": 0.047, "band_gap_with_spin_orbit_eV": 0.0, "states_at_fermi_level_with_spin_orbit_per_eV_per_atom": 0.6, "dimensions_of_bonding": 3, "is_polar": false, "nearest_neighbours_Å": {"Sb–As": 2.91, "Sb–Te": 3.12}, "neighbours": {"Sb": "3 As at 2.91 Å and 3 Te at 3.12 Å [SbAs₃Te₃ octahedron, angles 86 to 94°]", "As": "6 Sb at 2.91 Å", "Te": "6 Sb at 3.12 Å"}, "shortest_distances_of_other_pairs_Å": {"Sb–Sb": 3.98}, "lowest_mixture_of_other_formulas": [{"formula": "SbAs", "space_group": "R3m", "share_of_atoms": 0.5, "formation_energy_eV_per_atom": -0.011, "structure_is_from": "the Materials Project"}, {"formula": "Sb8Te9", "space_group": "R-3m", "share_of_atoms": 0.472, "formation_energy_eV_per_atom": -0.115}, {"formula": "Sb", "share_of_atoms": 0.028}], "energy_above_that_mixture_meV_per_atom": 106}, "notes_on_the_results": {"notes": ["Through its 3 As and 3 Te, Sb shares edges with 12 Sb, and corners with 6 Sb (Sb–As/Te–Sb 180°).", "No moments survive from a start with parallel spins."]}, "run_times": {"relaxation_and_ground_state": ["The learned potential PET-MAD, first guess at the structure, which DFT may not use (4 atoms): 10 s on 4 vCPUs (AMD EPYC).", "r²SCAN+rVV10 single point, 3 runs (4 atoms): from 4 s (320 k-points, spin-polarised, light settings) to 7 s (108 k-points, spin-polarised) on 4 vCPUs, summing to 17 s.", "r²SCAN+rVV10 relaxation, 4 runs (4 atoms): from 5 s (392 k-points, 2 steps) to 31 s (2,048 k-points, 8 steps) on 4 vCPUs, summing to 70 s.", "r²SCAN+rVV10 single point with band energies (4 atoms, 500 k-points, bands at 213 k-points): 9 s on 4 vCPUs (AMD EPYC 9R45).", "r²SCAN+rVV10 single point with density of states (4 atoms, 1,372 k-points): 11 s on 4 vCPUs (AMD EPYC).", "r²SCAN+rVV10+SOC single point with density of states (4 atoms, 1,372 k-points): 4 s on one H100 GPU.", "Together these used 7.8 vCPU-minutes and 4 s of an H100."]}}